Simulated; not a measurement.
{"formula": "Y6Al2C", "space_group": "Fm-3m", "property": "plasma frequency and Fermi velocity", "method": {"name": "r²SCAN", "program": "The DFT code and BoltzTraP2 26.3.1", "known_error": "In our tests on 28 metals, its plasma frequencies missed the measured ones by 13% in the median and were mostly too high, most of all in the magnets Fe and FeSn, at 1.7 and 2.6 times the measured."}, "notes": ["BoltzTraP2 interpolated the bands from 45 irreducible k-points. The sums over the Fermi surface are at 300 K, without spin–orbit coupling. The plasma frequency is Drude's, unscreened. All electrons are taken to have one mean free path λ, which isn't calculated. Correlations that make electrons heavier are left out."], "values": {"plasma_frequency_eV": 2.37, "rms_fermi_velocity_1e5_m_per_s": 2.61, "resistivity_times_mean_free_path_1e-16_ohm_m2": 24.4}, "structure": {"cell": {"a": 9.706}, "sites": [["Y", "24e", 0.2458, 0, 0], ["Al", "8c", 0.25, 0.25, 0.25], ["C", "4a", 0, 0, 0]], "relaxed_in": "r²SCAN", "starting_structure": "a calculated one from the Alexandria database"}, "ground_state": {"method": "r²SCAN", "program": "dft", "energy_above_hull_meV_per_atom": 30, "magnetic_order": "none"}, "notes_on_the_results": {"notes": ["On their own k-mesh, these sums have 0.80 states per eV and atom at the Fermi level."]}, "run_times": {"this_property": ["r²SCAN single point with band energies, 2 runs (9 atoms, 6×6×6 k-mesh): 10 s (bands at 45 k-points) and 11 s (bands at 20 k-points) on 4 vCPUs (AMD EPYC).", "r²SCAN single point with band energies (9 atoms, 6×6×6 k-mesh, bands at 320 k-points): 12 s on 16 vCPUs (AMD EPYC).", "BoltzTraP2, band interpolation and Boltzmann transport, 2 runs (9 atoms, 5 bands): 2 s (20 irreducible k-points) and 3 s (45 irreducible k-points) on 4 vCPUs (Intel Xeon).", "Together these used 4.9 vCPU-minutes."]}}